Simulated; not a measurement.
{"formula": "Cs2Li2SiO4", "space_group": "P-1", "property": "lattice thermal conductivity", "of": {"temperature_K": 300}, "method": {"name": "the phonons' Boltzmann equation with three-phonon, four-phonon and isotope scattering, and wave-like tunnelling between branches, on forces from r²SCAN", "program": "The DFT code, phono3py 4.13 and FourPhonon 1.3, with our own scripts for the force constants", "known_error": "In our test of r²SCAN near 300 K on 44 crystals that are bonded in three dimensions, it lay typically 13% above single crystals' measured values and 50% above polycrystals', and one in ten was off by a factor of 2."}, "notes": ["The crystal is taken as perfectly ordered, and any mixing of its elements on one kind of site, as in a solid solution, would usually lower the conductivity, and greatly if their masses differ widely.", "The conductivity is a mean over directions, for the perfect lattice as it is at 0 K, whether or not that survives to this temperature.", "The force constants were fitted to the forces in 142 randomly displaced supercells, with Born charges found by perturbation theory with r²SCAN.", "The strongest bonds set the cubic forces' share, which says little of a loosely held atom.", "The carriers' medians are weighted by the heat that each mode carries, and that of the free path needn't be the product of the other two. These medians follow whichever modes still carry the heat, so more scattering can raise them.", "Branches are counted from the lowest at each wavevector.", "The phonons' mesh has 405 wavevectors, and a listed mode's share of the heat is that of all its equivalent wavevectors together. The modes nearest Γ also stand for the longer waves that the mesh misses, so their shares, and those of the lowest frequencies, depend on the mesh.", "Tunnelling between branches is in the conductivity, and is left out of the shares of the heat and of the medians.", "An element's sites are numbered in the order in which the structure lists them.", "Wavevectors q are in the reciprocal axes of the conventional cell.", "The remaining notes are on the crystal's structure and ground state.", "The gap in r²SCAN is typically 20 to 30% too narrow, by our tests."], "values": {"conductivity_W_per_m_K": 1.2, "conductivity_by_axis_W_per_m_K": {"a": 1.4, "b": 1.3, "c": 0.84}, "principal_conductivities_W_per_m_K": [0.79, 1.3, 1.4], "isotopically_pure_conductivity_W_per_m_K": 1.2, "conductivity_in_100_nm_grains_W_per_m_K": 0.98, "conductivity_by_axis_within_one_100_nm_grain_W_per_m_K": {"a": 1.2, "b": 1.1, "c": 0.7}, "frequency_below_which_heat_is_carried_in_100_nm_grains_cm-1": {"50%": 40, "90%": 313}, "percent_of_heat_by_the_lowest_three_branches_in_100_nm_grains": 54, "lattice_thermal_diffusivity_mm2_per_s": 0.6, "isochoric_heat_capacity_MJ_per_m3_K": 1.95, "heat_carriers": {"median_free_path_nm": 13, "median_speed_km_per_s": 1.9, "median_lifetime_ps": 8.3, "percent_of_heat_capacity_that_carries_half_the_heat": 0.57}, "frequency_below_which_heat_is_carried_cm-1": {"50%": 36, "90%": 203}, "percent_of_heat_by_frequency_cm-1": {"0 to 50": 64, "50 to 100": 14, "100 to 150": 7, "150 to 200": 4, "200 to 250": 2, "250 to 300": 0, "300 to 350": 1, "350 to 400": 1, "400 to 450": 1, "450 to 500": 1, "over 500": 4}, "percent_of_heat_by_branch": {"1": 20, "2": 20, "3": 23, "4": 2, "5": 1, "6": 2, "7 to 54": 31}, "modes_that_carry_the_most_heat": [{"branch": 3, "at": "q = (0, 1/9, 0)", "equivalent_wavevectors": 2, "frequency_cm-1": 29, "speed_km_per_s": 4.1, "lifetime_ps": 21, "percent_of_heat": 4.6}, {"branch": 3, "at": "q = (1/9, 0, 0)", "equivalent_wavevectors": 2, "frequency_cm-1": 31, "speed_km_per_s": 4.1, "lifetime_ps": 19, "percent_of_heat": 4.4}, {"branch": 3, "at": "q = (0, 0, 1/5)", "equivalent_wavevectors": 2, "frequency_cm-1": 24, "speed_km_per_s": 3.4, "lifetime_ps": 20, "percent_of_heat": 3.5}, {"branch": 1, "at": "q = (0, 0, 1/5)", "equivalent_wavevectors": 2, "frequency_cm-1": 15, "speed_km_per_s": 2.6, "lifetime_ps": 30, "percent_of_heat": 3.0}, {"branch": 2, "at": "q = (1/9, 0, 0)", "equivalent_wavevectors": 2, "frequency_cm-1": 17, "speed_km_per_s": 2.4, "lifetime_ps": 28, "percent_of_heat": 2.2}, {"branch": 1, "at": "q = (1/9, 0, 0)", "equivalent_wavevectors": 2, "frequency_cm-1": 14, "speed_km_per_s": 2.2, "lifetime_ps": 32, "percent_of_heat": 2.0}, {"branch": 2, "at": "q = (0, 1/9, 0)", "equivalent_wavevectors": 2, "frequency_cm-1": 15, "speed_km_per_s": 2.3, "lifetime_ps": 29, "percent_of_heat": 2.0}, {"branch": 3, "at": "q = (1/9, 1/9, 0)", "equivalent_wavevectors": 2, "frequency_cm-1": 38, "speed_km_per_s": 3.5, "lifetime_ps": 12, "percent_of_heat": 1.7}], "heat_capacity_weighted_anharmonic_linewidth_percent_of_frequency": 4.0, "cubic_forces_at_classical_thermal_displacements_percent_of_harmonic": 18, "four_phonon_percent_of_heat_carrying_phonons_scattering": 10, "tunnelling_percent_of_conductivity": 20}, "structure": {"cell": {"a": 5.551, "b": 5.749, "c": 9.307, "alpha": 84.06, "beta": 76.61, "gamma": 87.33}, "sites": [["Cs", "2i", 0.0173, 0.152, 0.2862], ["Cs", "2i", 0.2876, 0.7329, 0.0168], ["Li", "2i", 0.1979, 0.5891, 0.421], ["Li", "2i", 0.4346, 0.1866, 0.4396], ["Si", "2i", 0.359, 0.3164, 0.7024], ["O", "2i", 0.149, 0.3589, 0.5994], ["O", "2i", 0.237, 0.2057, 0.8694], ["O", "2i", 0.4241, 0.8595, 0.3896], ["O", "2i", 0.4952, 0.4422, 0.2939]], "relaxed_in": "r²SCAN", "starting_structure": "a calculated one from the Materials Project"}, "ground_state": {"method": "r²SCAN", "program": "dft", "energy_above_hull_meV_per_atom": 0, "magnetic_order": "none"}, "notes_on_the_results": {"notes": ["The direction of the lowest principal value lies 11° from the normal to a and b.", "The conductivity would be 10% higher without four-phonon scattering, and unchanged in the relaxation-time approximation.", "Our own correction for the longest sound waves, which phono3py's mesh samples poorly, gives 14% of the conductivity.", "The grains' walls are taken to scatter every phonon. The conductivity in grains includes 0.24 W/(m K) of tunnelling, which was calculated again with the walls' scattering added to the modes' widths. The values by axis within one grain include tunnelling.", "Tunnelling isn't calculated again for the mean values without four-phonon scattering and with one isotope of each element, but is held at 0.24 W/(m K).", "By the fitted force constants, the lowest optical mode at Γ is 49 cm⁻¹, with 94% of its kinetic energy on Cs (64% on Cs2 and 30% on Cs1); and the lowest mode of the waves that double the cell, at q = (1/2, 1/2, 0), is 23 cm⁻¹, with 89% of its kinetic energy on Cs (86% on Cs2). Under 40 cm⁻¹ the fit can be off by tens of cm⁻¹, and can hide a weak instability. A mode can be low because its atoms are heavy, so these shares needn't show which atom is held most loosely.", "A separate calculation of its harmonic spectrum, by frozen waves, found no imaginary mode at its own wavevectors."]}, "run_times": {"this_property": ["Drawing of randomly displaced supercells: 3 s on 4 vCPUs (AMD EPYC).", "r²SCAN single point, 22 runs: from 12 s (54 atoms, 3 k-points) to 23 s (72 atoms, 3 k-points) on 4 vCPUs (AMD EPYC), summing to 6.1 min.", "r²SCAN single point, 124 runs: from 6 s (90 atoms, 2 k-points) to 18 s (90 atoms, 6 k-points) on 16 vCPUs (AMD EPYC), summing to 22 min.", "r²SCAN DFPT permittivity and Born charges with their ground state (18 atoms, 36 k-points, further k-points of its own for the field's response): 17 s on 16 vCPUs (AMD EPYC).", "phono3py and FourPhonon, phonon Boltzmann transport with three-phonon scattering and randomly sampled four-phonon processes, after a fit of force constants to given forces (18 atoms, 405 three-phonon q-points): 16 min on 16 vCPUs (AMD EPYC).", "Together these used 11 vCPU-hours."]}}